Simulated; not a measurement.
{"formula": "InN", "space_group": "P6_3mc", "property": "lattice thermal conductivity", "of": {"temperature_K": 600}, "method": {"name": "the phonons' Boltzmann equation with three-phonon, four-phonon and isotope scattering but none by electrons, and wave-like tunnelling between branches, on forces from r²SCAN", "program": "The DFT code, phono3py 4.13 and FourPhonon 1.3, with our own scripts for the force constants and the isotopes' scattering", "known_error": "In our test of r²SCAN near 300 K on 44 crystals that are bonded in three dimensions, it lay typically 13% above single crystals' measured values and 50% above polycrystals', and one in ten was off by a factor of 2. None of those was a metal or a magnet, or held hydrogen. Our tests used an earlier version of our scripts."}, "notes": ["The conductivity is a mean over directions, for the perfect lattice as it is at 0 K, whether or not that survives to this temperature.", "The force constants were fitted to the forces in 108 randomly displaced supercells, without the long-range forces of Born charges, which need a gap.", "In r²SCAN the crystal has no gap, or one of under 0.1 eV. Heat that electrons carry, which is most of a good metal's, is left out, and so is their scattering of phonons. In our test, InAs, InSb and black phosphorus, whose calculated gaps are under 0.1 eV, came within 13% of their measured conductivities. Cu, TiC and θ-TaN came within 15% of the lattice's part in published calculations that have that scattering, but W was 4 times as high. Al was about 2 to 3.5 times as high as published even without it.", "The strongest bonds set the cubic forces' share, which says little of a loosely held atom.", "The carriers' medians are weighted by the heat that each mode carries, and that of the free path needn't be the product of the other two. These medians follow whichever modes still carry the heat, so more scattering can raise them.", "Branches are counted from the lowest at each wavevector.", "The phonons' mesh has 3,971 wavevectors, and a listed mode's share of the heat is that of all its equivalent wavevectors together. The modes nearest Γ also stand for the longer waves that the mesh misses, so their shares, and those of the lowest frequencies, depend on the mesh. The four-phonon rates are sampled at random, so the lifetime and share of a mode that is scattered mostly that way can be far off.", "The grains' walls are taken to scatter every phonon.", "The heat capacity and the diffusivity too are the vibrations' alone.", "The supercells' electrons are smeared by 0.2 eV, which weakens any anomaly that comes from the Fermi surface.", "Wavevectors q are in the reciprocal axes of the conventional cell."], "caution": "The crystal's structure or ground state is in some doubt; see the notes after the results.", "structure": {"cell": {"a": 3.548, "c": 5.722}, "sites": [["In", "2b", "1/3", "2/3", 0], ["N", "2b", "1/3", "2/3", 0.3794]], "relaxed_in": "r²SCAN", "starting_structure": "a measured one from the Crystallography Open Database"}, "values": {"conductivity_W_per_m_K": 47, "conductivity_by_axis_W_per_m_K": {"a": 45, "b": 45, "c": 51}, "isotopically_pure_conductivity_W_per_m_K": 47, "conductivity_in_100_nm_grains_W_per_m_K": 23, "lattice_thermal_diffusivity_mm2_per_s": 19, "isochoric_heat_capacity_MJ_per_m3_K": 2.48, "heat_carriers": {"median_free_path_nm": 100, "median_speed_km_per_s": 2.7, "median_lifetime_ps": 28, "percent_of_heat_capacity_that_carries_half_the_heat": 3.6}, "frequency_below_which_heat_is_carried_cm-1": {"50%": 95, "90%": 166}, "percent_of_heat_by_frequency_cm-1": {"0 to 20": 2, "20 to 40": 13, "40 to 60": 15, "60 to 80": 12, "80 to 100": 11, "100 to 120": 9, "120 to 140": 14, "140 to 160": 12, "160 to 180": 5, "180 to 200": 2, "over 200": 4}, "percent_of_heat_by_branch": {"1": 17, "2": 22, "3": 22, "4": 16, "5": 19, "6": 2, "7 to 12": 3}, "modes_that_carry_the_most_heat": [{"branch": 3, "at": "q = (1/19, 0, 0)", "equivalent_wavevectors": 6, "frequency_cm-1": 32, "speed_km_per_s": 5.5, "lifetime_ps": 320, "percent_of_heat": 3.7}, {"branch": 3, "at": "q = (1/19, 0, 1/11)", "equivalent_wavevectors": 12, "frequency_cm-1": 40, "speed_km_per_s": 5.2, "lifetime_ps": 160, "percent_of_heat": 2.9}, {"branch": 3, "at": "q = (0, 0, 1/11)", "equivalent_wavevectors": 2, "frequency_cm-1": 27, "speed_km_per_s": 5.2, "lifetime_ps": 450, "percent_of_heat": 1.6}, {"branch": 2, "at": "q = (1/19, 0, 0)", "equivalent_wavevectors": 6, "frequency_cm-1": 16, "speed_km_per_s": 2.7, "lifetime_ps": 430, "percent_of_heat": 1.3}, {"branch": 2, "at": "q = (1/19, 0, 1/11)", "equivalent_wavevectors": 12, "frequency_cm-1": 21, "speed_km_per_s": 2.7, "lifetime_ps": 250, "percent_of_heat": 1.2}, {"branch": 3, "at": "q = (1/19, 0, 2/11)", "equivalent_wavevectors": 12, "frequency_cm-1": 62, "speed_km_per_s": 5.3, "lifetime_ps": 83, "percent_of_heat": 1.2}, {"branch": 3, "at": "q = (1/19, 1/19, 1/11)", "equivalent_wavevectors": 12, "frequency_cm-1": 60, "speed_km_per_s": 5.2, "lifetime_ps": 75, "percent_of_heat": 1.1}, {"branch": 1, "at": "q = (1/19, 0, 1/11)", "equivalent_wavevectors": 12, "frequency_cm-1": 21, "speed_km_per_s": 3.0, "lifetime_ps": 190, "percent_of_heat": 1.1}], "heat_capacity_weighted_anharmonic_linewidth_percent_of_frequency": 0.6, "cubic_forces_at_classical_thermal_displacements_percent_of_harmonic": 24, "four_phonon_percent_of_heat_carrying_phonons_scattering": 20, "tunnelling_percent_of_conductivity": 0}, "ground_state": {"method": "r²SCAN", "program": "dft", "energy_above_hull_meV_per_atom": 0, "magnetic_order": "none"}, "notes_on_the_results": {"notes": ["The isotopes' scattering is by Tamura's formula, with each atom's density of modes from our own sum over 83,333 wavevectors, in place of phono3py's widths.", "The conductivity would be 36% higher without four-phonon scattering, and 6% lower in the relaxation-time approximation.", "Our own correction for the longest sound waves, which phono3py's mesh samples poorly, gives 6% of the conductivity.", "A separate calculation of its harmonic spectrum, by frozen waves, found no imaginary mode at its own wavevectors.", "The remaining notes are on the crystal's structure and ground state.", "In r²SCAN, a gap as narrow as this crystal's is often half the real one, or less."]}, "run_times": {"this_property": ["Drawing of randomly displaced supercells: 1 s on 4 vCPUs (AMD EPYC).", "r²SCAN single point, 86 runs: from 6 s (16 atoms, 80 k-points) to 74 s (32 atoms, 96 k-points) on 16 vCPUs, summing to 23 min.", "r²SCAN single point, 26 runs: from 14 s (16 atoms, 4×4×4 k-mesh) to 34 s (20 atoms, 48 k-points) on 4 vCPUs, summing to 10 min.", "phono3py and FourPhonon, phonon Boltzmann transport with three-phonon scattering and randomly sampled four-phonon processes, after a fit of force constants to given forces (4 atoms, 3,971 three-phonon q-points): 8.3 min on 16 vCPUs (Intel Xeon).", "Together these used 9.1 vCPU-hours."]}}